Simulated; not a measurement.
{"material": "amorphous SiO₂/largely crystalline HfO₂ with an oxide layer of 75% Ti and 25% Lu", "family": "dipole layers between amorphous silica and largely crystalline hafnia", "design": {"dopant": "Ti", "codopant": "Lu", "share": 25}, "added_cations_1e14_per_cm2": {"Lu": 1.81, "Ti": 5.44}, "method": "Learned potentials made this structure. NEP89 quenched the two films, and PET-MAD relaxed them, and then, with every mass set to 25 u, melted the middle of the stack at 5000 K, held it at 3200 K for 4.5 ps, cooled it to 1400 K in 9 ps and then to 100 K, and relaxed it. r²SCAN at 500 eV (PAW, Γ point, dipole correction) then relaxed it for up to 12 steps, towards 0.12 eV/Å. Atoms tagged 0 stayed where the potentials put them, and those tagged 2 moved as one body. The undoped stacks' and crystalline oxides' values were calculated beforehand in the DFT code, with the same PAW files. A threshold shift is the vacuum step of a blank, which is the same stack with a layer of HfO₂, less this stack's.", "check_against_measurements": "This method missed its check: for six elements, differences between mean shifts were 0.32 V off, where 0.25 was allowed and predicting no change gives 0.44. That supports a large change's direction, and not its size. The other quantities are unchecked. No measured shift was compared for Lu. Measured with Ti alone, in other stacks: about +0.25 V for 1 nm of its oxide (Maeng et al., Applied Physics Letters 96, 082905, 2010).", "limits": "There is no silicon channel, gate metal or fixed charge, and the layer was put at the interface by hand. The potentials have no explicit long-range electrostatics. PET-MAD's energies favour large dipoles more than r²SCAN's do, so it probably exaggerates differences between layers. The slab's free faces can set its gap. The melt's height is fixed by an assumed volume for each oxide, which the added thickness mostly repeats.", "note": "This is one small glass. Its step scatters from glass to glass by 0.6 to 1.2 V, depending on the layer, so only the mean of many is a prediction. A state's shares are as the DFT code divides it among the atoms, and another division would give other shares.", "zero_of_the_shifts": "The blank only adds HfO₂ to HfO₂, which should shift nothing, yet its vacuum step lies 0.26 ± 0.05 V from that of the stack with no layer, for an unknown cause. So the zero of these shifts is unsure by about that much, and those from the blank were mostly more negative than the measured ones. This layer's mean shift is negative from the blank and positive from the stack with no layer, so the calculation doesn't show which way it moves a threshold.", "threshold_shift_of_all_cells_V": {"mean": -0.099, "standard_error": 0.064, "cells": 126, "mean_from_the_stack_with_no_layer": 0.167}, "r2SCAN": {"vacuum_step_hafnia_less_silica_eV": -0.752, "slab_gap_eV": 3.275, "highest_filled_state_shares": {"O": 0.93, "Si": 0.01, "Hf": 0.05, "Lu": 0.0, "Ti": 0.01}, "lowest_empty_state_shares": {"O": 0.23, "Si": 0.0, "Hf": 0.04, "Lu": 0.0, "Ti": 0.73}, "threshold_shift_V": 0.018, "largest_force_left_eV_per_angstrom": 0.092, "dopants": {"Lu": {"effective_coordination_number": 4.7, "oxygen_bond_angstrom": 2.171, "share_of_its_oxygens_on_Si": 0.64, "share_of_its_oxygens_on_Hf": 0.27}, "Ti": {"effective_coordination_number": 4.08, "oxygen_bond_angstrom": 1.843, "share_of_its_oxygens_on_Si": 0.5, "share_of_its_oxygens_on_Hf": 0.38}}, "Si_O_Si_bridges": 40, "oxygens_on_one_Si": 16, "O_O_bonds": 0}, "structure_from_the_learned_potentials": {"cell_angstrom": [10.5, 10.5, 29.0], "elements": "O O Si O O O O O O O Si O O O Si Si O O Si Si O O Si Si O O Si O Si Si O Si Si Si Si Si O Si Si O Si O Si O O O O O Si O O O O O O Si O O O O O O O Si O O Si O O O O O O Hf Hf Hf O O O Hf O O O O O Hf O O O Hf Hf Hf O O O Hf O O O O O Hf O O O O O O O Hf O O O O Hf O Hf O O Hf Hf O O O Hf O O O O O Hf O Hf Hf Hf Hf O Hf O O O Hf O Hf O O O Lu Lu O Ti Ti Ti O Ti Ti O O O O O O O O O Ti O", "tags": "10100010110100101111011010000011100011111111101011110000100000100001011122112221211122111112122221211212212122121111121221112222222111121112222111111111111111111111111", "positions_angstrom": [[8.533, 8.881, 10.116], [10.096, 2.97, 6.162], [1.486, 9.664, 11.237], [10.276, 7.886, 8.285], [8.275, 9.634, 7.642], [0.673, 5.413, 7.403], [8.03, 4.309, 10.552], [6.567, 9.819, 5.497], [1.993, 3.019, 11.97], [8.692, 1.595, 10.104], [7.968, 6.648, 6.511], [5.934, 4.331, 15.552], [10.433, 0.871, 7.706], [6.603, 4.826, 8.503], [4.355, 5.624, 12.2], [10.237, 1.318, 6.152], [0.47, 1.743, 15.288], [2.106, 9.691, 14.393], [8.396, 7.062, 14.364], [1.422, 6.627, 11.327], [8.426, 7.992, 5.655], [4.802, 5.6, 18.052], [10.105, 3.063, 15.552], [3.906, 7.888, 8.061], [3.006, 6.298, 11.565], [9.047, 0.356, 5.527], [1.273, 0.52, 8.537], [5.052, 3.951, 6.681], [8.095, 9.594, 6.029], [8.754, 8.41, 8.593], [5.356, 5.075, 11.008], [4.29, 9.332, 10.685], [4.78, 1.647, 10.066], [2.573, 0.771, 5.997], [4.541, 2.48, 7.132], [5.128, 10.182, 6.162], [3.054, 9.505, 11.735], [1.037, 2.096, 11.084], [7.555, 1.334, 11.305], [8.079, 5.658, 13.665], [6.75, 5.302, 10.127], [5.611, 8.928, 11.468], [3.419, 2.785, 12.7], [1.499, 1.831, 9.535], [4.313, 2.228, 11.487], [2.347, 10.496, 7.433], [3.966, 4.28, 13.135], [4.578, 6.407, 7.912], [9.068, 3.16, 9.971], [10.264, 3.161, 11.118], [4.842, 6.566, 13.43], [6.338, 1.446, 10.243], [7.896, 7.128, 8.08], [5.435, 1.147, 6.844], [3.135, 2.264, 6.336], [9.962, 4.317, 7.124], [7.538, 10.471, 12.198], [4.354, 2.448, 8.738], [2.32, 7.533, 7.822], [6.473, 6.124, 6.154], [8.878, 5.3, 6.401], [1.109, 0.936, 5.316], [4.015, 8.18, 9.618], [0.96, 6.769, 8.297], [9.624, 3.639, 8.571], [4.681, 8.892, 7.047], [5.628, 5.337, 7.304], [4.195, 0.171, 9.803], [3.78, 10.468, 5.238], [0.952, 8.182, 11.624], [6.081, 1.652, 14.642], [1.271, 9.804, 9.625], [5.813, 5.667, 21.752], [7.068, 2.165, 23.333], [4.268, 5.419, 15.289], [6.13, 2.216, 19.6], [8.536, 5.67, 21.938], [5.814, 2.166, 21.751], [5.776, 0.417, 23.708], [3.511, 7.252, 18.278], [5.774, 7.422, 23.707], [2.413, 6.387, 14.442], [9.503, 9.063, 18.006], [3.996, 7.233, 16.229], [0.521, 3.918, 23.699], [9.652, 7.418, 22.226], [9.912, 7.45, 20.216], [0.196, 4.198, 14.49], [7.36, 3.863, 19.787], [3.377, 0.634, 18.482], [8.29, 0.271, 17.647], [7.07, 9.164, 23.333], [7.414, 2.477, 17.524], [3.288, 2.168, 21.947], [5.816, 9.163, 21.75], [9.651, 3.918, 22.225], [0.522, 0.417, 23.7], [7.096, 7.392, 19.576], [8.538, 9.167, 21.939], [4.72, 3.917, 20.074], [3.142, 4.199, 16.283], [4.4, 7.42, 22.237], [7.973, 0.15, 15.687], [8.218, 7.416, 23.756], [2.963, 3.918, 23.759], [9.915, 3.741, 16.986], [5.775, 3.92, 23.708], [2.235, 2.505, 18.815], [8.215, 3.918, 23.752], [1.813, 9.167, 23.333], [4.771, 2.182, 18.088], [0.521, 7.418, 23.7], [4.598, 7.331, 20.041], [2.359, 5.408, 18.863], [6.107, 5.588, 19.612], [6.928, 9.1, 17.77], [0.439, 1.923, 19.511], [0.564, 5.662, 21.743], [7.382, 5.441, 17.894], [1.814, 5.666, 23.332], [7.07, 5.668, 23.333], [7.126, 0.474, 19.392], [4.694, 0.493, 20.124], [10.036, 7.168, 14.652], [9.651, 0.419, 22.227], [3.286, 9.17, 21.947], [2.962, 0.418, 23.762], [3.286, 5.669, 21.946], [0.561, 2.166, 21.745], [8.217, 0.416, 23.754], [4.402, 0.419, 22.238], [9.778, 0.362, 20.218], [8.162, 7.443, 17.742], [0.294, 9.177, 19.583], [5.906, 9.18, 19.523], [4.402, 3.92, 22.236], [9.914, 1.394, 17.956], [3.554, 3.9, 18.2], [1.639, 7.772, 18.909], [0.563, 9.163, 21.745], [8.534, 2.167, 21.939], [1.815, 2.167, 23.331], [2.96, 7.418, 23.76], [0.573, 5.895, 19.58], [7.951, 8.201, 13.253], [0.882, 0.601, 11.79], [7.673, 2.497, 12.378], [3.753, 8.384, 14.372], [8.958, 4.014, 12.923], [0.501, 5.76, 12.343], [2.089, 0.833, 15.019], [0.743, 5.943, 14.172], [8.689, 4.233, 18.3], [1.704, 0.142, 19.449], [7.389, 8.432, 11.517], [6.884, 0.042, 14.218], [10.096, 3.93, 19.833], [5.52, 9.51, 14.434], [7.18, 6.755, 10.696], [8.581, 2.982, 14.908], [7.752, 7.318, 15.812], [9.712, 5.962, 18.158], [1.086, 6.221, 9.814], [4.203, 9.208, 18.328], [2.869, 0.596, 16.593], [6.875, 2.831, 15.726], [3.229, 1.85, 13.96]]}, "structure_after_r2SCAN": {"cell_angstrom": [10.5, 10.5, 29.0], "elements": "O O Si O O O O O O O Si O O O Si Si O O Si Si O O Si Si O O Si O Si Si O Si Si Si Si Si O Si Si O Si O Si O O O O O Si O O O O O O Si O O O O O O O Si O O Si O O O O O O Hf Hf Hf O O O Hf O O O O O Hf O O O Hf Hf Hf O O O Hf O O O O O Hf O O O O O O O Hf O O O O Hf O Hf O O Hf Hf O O O Hf O O O O O Hf O Hf Hf Hf Hf O Hf O O O Hf O Hf O O O Lu Lu O Ti Ti Ti O Ti Ti O O O O O O O O O Ti O", "tags": "10100010110100101111011010000011100011111111101011110000100000100001011122112221211122111112122221211212212122121111121221112222222111121112222111111111111111111111111", "positions_angstrom": [[8.552, 8.875, 10.112], [10.096, 2.97, 6.162], [1.519, 9.653, 11.221], [10.276, 7.886, 8.285], [8.275, 9.634, 7.642], [0.673, 5.413, 7.403], [8.056, 4.259, 10.527], [6.567, 9.819, 5.497], [2.092, 2.983, 11.907], [8.795, 1.536, 10.088], [7.968, 6.648, 6.511], [6.094, 4.114, 15.399], [10.433, 0.871, 7.706], [6.603, 4.826, 8.503], [4.398, 5.549, 12.152], [10.237, 1.318, 6.152], [0.595, 1.557, 15.098], [2.143, 9.524, 14.165], [8.492, 6.974, 14.262], [1.472, 6.602, 11.31], [8.426, 7.992, 5.655], [4.981, 5.378, 17.771], [10.232, 2.866, 15.385], [3.906, 7.888, 8.061], [3.055, 6.254, 11.549], [9.047, 0.356, 5.527], [1.273, 0.52, 8.537], [5.052, 3.951, 6.681], [8.095, 9.594, 6.029], [8.754, 8.41, 8.593], [5.382, 5.016, 10.955], [4.34, 9.313, 10.649], [4.869, 1.603, 10.003], [2.573, 0.771, 5.997], [4.541, 2.48, 7.132], [5.128, 10.182, 6.162], [3.1, 9.546, 11.665], [1.09, 2.077, 11.06], [7.608, 1.277, 11.238], [8.115, 5.61, 13.523], [6.783, 5.259, 10.114], [5.634, 8.873, 11.458], [3.509, 2.696, 12.636], [1.536, 1.827, 9.508], [4.422, 2.147, 11.439], [2.347, 10.496, 7.433], [4.051, 4.191, 13.082], [4.578, 6.407, 7.912], [9.106, 3.118, 9.963], [10.322, 3.147, 11.092], [4.949, 6.469, 13.365], [6.438, 1.438, 10.123], [7.896, 7.128, 8.08], [5.435, 1.147, 6.844], [3.135, 2.264, 6.336], [9.962, 4.317, 7.124], [7.571, 10.406, 12.113], [4.354, 2.448, 8.738], [2.32, 7.533, 7.822], [6.473, 6.124, 6.154], [8.878, 5.3, 6.401], [1.109, 0.936, 5.316], [4.018, 8.146, 9.618], [0.96, 6.769, 8.297], [9.624, 3.639, 8.571], [4.681, 8.892, 7.047], [5.628, 5.337, 7.304], [4.321, 0.122, 9.719], [3.78, 10.468, 5.238], [1.019, 8.158, 11.605], [6.166, 1.452, 14.535], [1.265, 9.798, 9.614], [6.026, 5.433, 21.519], [7.281, 1.931, 23.1], [4.46, 5.27, 15.215], [6.322, 1.993, 19.364], [8.75, 5.435, 21.705], [6.027, 1.932, 21.518], [5.989, 0.182, 23.475], [3.673, 7.033, 18.109], [5.988, 7.188, 23.474], [2.518, 6.25, 14.374], [9.705, 8.842, 17.78], [4.107, 7.101, 16.105], [0.734, 3.684, 23.466], [9.866, 7.183, 21.993], [10.088, 7.228, 19.976], [0.284, 4.039, 14.353], [7.553, 3.657, 19.602], [3.57, 0.406, 18.247], [8.483, 0.06, 17.495], [7.283, 8.93, 23.1], [7.593, 2.232, 17.398], [3.502, 1.934, 21.714], [6.03, 8.928, 21.517], [9.864, 3.683, 21.992], [0.735, 0.183, 23.467], [7.277, 7.171, 19.378], [8.751, 8.932, 21.706], [4.914, 3.691, 19.826], [3.286, 4.016, 16.083], [4.614, 7.186, 22.004], [8.127, -0.007, 15.535], [8.431, 7.181, 23.523], [3.176, 3.683, 23.526], [10.086, 3.505, 16.839], [5.988, 3.686, 23.475], [2.417, 2.263, 18.543], [8.429, 3.683, 23.519], [2.026, 8.932, 23.1], [4.957, 1.961, 17.832], [0.734, 7.183, 23.467], [4.797, 7.067, 19.827], [2.568, 5.172, 18.707], [6.274, 5.371, 19.378], [7.129, 8.904, 17.601], [0.64, 1.685, 19.279], [0.777, 5.427, 21.51], [7.567, 5.226, 17.702], [2.027, 5.431, 23.099], [7.283, 5.433, 23.1], [7.323, 0.255, 19.235], [4.885, 0.295, 19.89], [10.121, 7.036, 14.593], [9.864, 0.184, 21.994], [3.499, 8.936, 21.714], [3.175, 0.184, 23.529], [3.5, 5.435, 21.713], [0.774, 1.931, 21.512], [8.43, 0.182, 23.522], [4.615, 0.184, 22.006], [9.968, 0.125, 19.976], [8.36, 7.235, 17.597], [0.494, 8.951, 19.357], [6.095, 8.973, 19.316], [4.616, 3.686, 22.003], [10.146, 1.144, 17.718], [3.728, 3.666, 17.988], [1.792, 7.517, 18.668], [0.776, 8.928, 21.512], [8.747, 1.932, 21.706], [2.028, 1.933, 23.098], [3.174, 7.183, 23.528], [0.768, 5.674, 19.366], [8.077, 8.178, 13.205], [0.913, 0.595, 11.772], [7.696, 2.437, 12.309], [3.838, 8.252, 14.289], [9.006, 3.939, 12.87], [0.556, 5.714, 12.307], [2.198, 0.631, 14.852], [0.85, 5.809, 14.13], [8.874, 4.028, 18.142], [1.903, -0.084, 19.225], [7.425, 8.378, 11.492], [6.99, -0.139, 14.12], [10.295, 3.699, 19.624], [5.633, 9.324, 14.381], [7.216, 6.711, 10.677], [8.693, 2.796, 14.782], [7.817, 7.146, 15.701], [9.905, 5.731, 17.946], [1.118, 6.206, 9.801], [4.382, 8.978, 18.165], [3.063, 0.27, 16.362], [6.993, 2.602, 15.612], [3.334, 1.7, 13.844]]}, "run_times": ["melt and quench of 2 cells with the learned potential PET-MAD, 64 runs (167 atoms): 2,076 to 5,847 s each on 4 vCPUs (AMD EPYC, Intel Xeon).", "r²SCAN relaxation, 128 runs (167 atoms): 122 to 1,165 s each on 16 vCPUs (AMD EPYC, Intel Xeon).", "HSE06 single point, 4 runs (167 atoms): 754 to 1,381 s each on 16 vCPUs (Intel Xeon)."]}